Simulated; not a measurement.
{"formula": "ScHf5P6", "space_group": "C2/m", "property": "relaxed structure and formation energy", "method": {"name": "r²SCAN", "program": "dft", "known_error": "On compounds other than oxides and halides in our tests, it missed measured formation enthalpies by 0.06 eV per atom and volumes by 1.6% on average. Its competing phases and elements may have used any of our builds. Put on one zero, their energies agreed within 0.13 meV per atom in nine of ten, but about one magnetic run in fifty ended in another state."}, "notes": ["A learned potential took the relaxation's first steps, and DFT finished it. No distortion of lower symmetry was looked for, except any that an order of spins or orbitals brings, so the crystal may be unstable against one.", "The values with spin–orbit coupling rest on a further run, with no atom moved. All the others leave it out.", "The hull is built from a list of measured and predicted phases of these elements, in the same method. Most of those were relaxed by a learned potential and then loosely by DFT, which in a few left the potential's cell as it was.", "In our tests the cohesive energies of 22 transition metals missed by 0.4 eV per atom on average, and a compound carries its elements' errors in proportion.", "The states at the Fermi level are averaged over about 0.1 eV.", "A label such as Hf1 counts that element's sites, in the structure's order.", "The formation energy is relative to hcp Sc (ferromagnetic in r²SCAN, unlike the real metal; the moments lower that metal by about 40 meV per Sc atom), hcp Hf and black P (measured enthalpies usually start from red P or else from white P, which lies higher).", "Our list of phases has no other structure of this formula, so none was compared."], "structure": {"cell": {"a": 6.408, "b": 11.101, "c": 6.418, "beta": 109.46}, "sites": [["Sc", "2a", 0, 0, 0], ["Hf", "2d", 0, 0.5, 0.5], ["Hf", "4g", 0, 0.3336, 0], ["Hf", "4h", 0, 0.1645, 0.5], ["P", "4i", 0.2511, 0, 0.7513], ["P", "8j", 0.2491, 0.3328, 0.7486]], "relaxed_in": "r²SCAN", "before_relaxation": {"source": "a calculated one from the Alexandria database", "space_group": "C2/m", "cell": {"a": 6.424, "b": 11.117, "c": 6.422, "beta": 109.53}, "sites": [["Sc", "2a", 0, 0, 0], ["Hf", "2d", 0, 0.5, 0.5], ["Hf", "4g", 0, 0.333, 0], ["Hf", "4h", 0, 0.1652, 0.5], ["P", "4i", 0.2509, 0, 0.7515], ["P", "8j", 0.2495, 0.3331, 0.7489]]}}, "values": {"formation_energy_eV_per_atom": -1.439, "energy_above_hull_meV_per_atom": 47, "cohesive_energy_eV_per_atom": 6.12, "band_gap_eV": 0.0, "states_at_fermi_level_per_eV_per_atom": 0.37, "unenhanced_sommerfeld_coefficient_mJ_per_K2_per_mol_of_atoms": 0.88, "density_g_per_cm3": 8.67, "volume_Å3_per_atom": 17.94, "magnetic_order": "none", "formation_energy_with_spin_orbit_eV_per_atom": -1.435, "band_gap_with_spin_orbit_eV": 0.0, "states_at_fermi_level_with_spin_orbit_per_eV_per_atom": 0.37, "dimensions_of_bonding": 3, "is_polar": false, "nearest_neighbours_Å": {"Hf–P": 2.61, "Sc–P": 2.62}, "neighbours": {"Sc": "6 P (2 at 2.62 and 4 at 2.63 Å) and 12 Hf (4 at 3.69 and 8 at 3.70 Å) [ScP₆ octahedron]", "Hf1": "6 P at 2.62 Å, 10 Hf (4 at 3.69, 4 at 3.70 and 2 at 3.72 Å) and 2 Sc at 3.70 Å [HfP₆ octahedron]", "Hf2": "6 P (2 at 2.61 and 4 at 2.62 Å), 9 Hf (1 at 3.69, 6 at 3.70 and 2 at 3.72 Å) and 3 Sc at 3.70 Å [HfP₆ octahedron]", "Hf3": "6 P (2 at 2.61 and 4 at 2.62 Å), 10 Hf at 3.65 to 3.72 Å and 2 Sc at 3.69 Å [HfP₆ octahedron]", "P1": "5 Hf (4 at 2.61 and 1 at 2.62 Å) and 1 Sc at 2.62 Å", "P2": "5 Hf at 2.62 Å and 1 Sc at 2.63 Å"}, "lowest_mixture_of_other_formulas": [{"formula": "HfP", "space_group": "P6_3/mmc", "share_of_atoms": 0.75, "formation_energy_eV_per_atom": -1.437, "structure_is_from": "the Materials Project"}, {"formula": "Sc2HfP3", "space_group": "C2/m", "share_of_atoms": 0.25, "formation_energy_eV_per_atom": -1.633, "structure_is_from": "Alexandria"}], "energy_above_that_mixture_meV_per_atom": 47}, "notes_on_the_results": {"notes": ["Through its 6 P, Sc shares edges with 12 Hf, and corners with 6 Hf. Through their 6 P, Hf1 and Hf3 each share edges with 2 Sc and 10 Hf, and corners with 2 Sc and 4 Hf (Hf–P–Hf 179 to 180°). Through its 6 P, Hf2 shares edges with 3 Sc and 9 Hf, and corners with 6 Hf (Hf–P–Hf 179 to 180°).", "No lower state came from starting with parallel spins."]}, "run_times": {"relaxation_and_ground_state": ["The learned potential PET-MAD, first guess at the structure, which DFT may not use (12 atoms): 11 s on 4 vCPUs (AMD EPYC).", "r²SCAN single point, 2 runs (12 atoms): 15 s (36 k-points, spin-polarised) and 16 s (180 k-points, light settings) on 4 vCPUs (AMD EPYC).", "r²SCAN single point, 3 runs (12 atoms): from 11 s (180 k-points, spin-polarised, light settings) to 20 s (8×8×8 k-mesh) on 16 vCPUs (AMD EPYC), summing to 42 s.", "r²SCAN relaxation, 2 runs (12 atoms, 4 steps): 10 s (192 k-points) and 22 s (8×8×8 k-mesh) on 16 vCPUs (AMD EPYC).", "r²SCAN single point with band energies (12 atoms, 6×6×6 k-mesh, bands at 282 k-points): 19 s on 16 vCPUs (AMD EPYC).", "r²SCAN single point with density of states (12 atoms, 100 k-points, 800-point k-mesh for the density of states): 13 s on 16 vCPUs (AMD EPYC).", "r²SCAN+SOC single point with density of states (12 atoms, 100 k-points, 800-point k-mesh for the density of states): 56 s on 16 vCPUs (AMD EPYC).", "Together these used 46 vCPU-minutes."]}}